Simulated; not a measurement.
{"formula": "KLaP4O12", "space_group": "P2_1", "property": "dielectric response", "method": {"name": "r²SCAN perturbation theory, at 0 K", "program": "dft", "known_error": "In our tests against measurements, in r²SCAN, electronic permittivities of main-group and closed-shell compounds were typically 4% too high (65 crystals), and static ones under 20 were 4% off (85, mostly measured at room temperature)."}, "notes": ["The indices and the reflectance, at normal incidence, hold well below the gap and above the vibrations, and the polarisability is by Clausius and Mossotti's relation. A single permittivity is a mean over directions, and the single index and the reflectance follow from the mean electronic permittivity. The principal indices are listed lowest first, and the birefringence is their spread.", "Tensors have x along a and y in the plane of a and b, and a Born tensor is that of the atom at its site's listed position, with a row for each direction of the field. An element's sites are numbered in the structure's order.", "The listed frequencies are harmonic, at Γ and transverse, with each degenerate set given once. Stability away from Γ wasn't calculated.", "The static permittivity is for a cell that keeps its shape, so it leaves out any part from a piezoelectric strain.", "The remaining notes are on the crystal's structure and ground state.", "The gap in r²SCAN is typically 20 to 30% too narrow, by our tests."], "values": {"static_permittivity": 6.79, "electronic_permittivity": 2.56, "ionic_permittivity": 4.23, "refractive_index": 1.6, "principal_refractive_indices": [1.593, 1.599, 1.611], "birefringence": 0.018, "reflectance_below_the_gap": 0.053, "electronic_polarisability_Å3_per_formula_unit": 20.9, "static_permittivity_tensor": [[6.82, 0, -0.18], [0, 7.15, 0], [-0.18, 0, 6.41]], "electronic_permittivity_tensor": [[2.57, 0, -0.02], [0, 2.54, 0], [-0.02, 0, 2.58]], "born_charges_e": [{"site": "K", "mean": 1.21, "tensor": [[1.25, -0.03, 0.02], [-0.1, 1.1, 0.03], [-0.03, -0.01, 1.28]]}, {"site": "La", "mean": 4.35, "tensor": [[4.24, 0.07, -0.35], [-0.43, 4.52, 0.08], [0.01, 0.22, 4.3]]}, {"site": "P1", "mean": 3.65, "tensor": [[3.88, 0.38, -0.17], [-0.07, 3.34, 0.32], [-0.22, 0.21, 3.74]]}, {"site": "P2", "mean": 3.62, "tensor": [[3.93, 0.03, 0.38], [0.38, 3.19, 0.27], [0.35, -0.15, 3.74]]}, {"site": "P3", "mean": 3.72, "tensor": [[3.54, -0.16, 0.44], [0.4, 3.9, 0.08], [-0.32, 0.23, 3.73]]}, {"site": "P4", "mean": 3.62, "tensor": [[3.74, -0.34, -0.44], [0.36, 3.37, 0.28], [-0.25, -0.07, 3.77]]}, {"site": "O1", "mean": -1.6, "tensor": [[-1.74, -0.55, -0.37], [-0.63, -1.89, -0.4], [-0.32, -0.23, -1.17]]}, {"site": "O2", "mean": -1.75, "tensor": [[-1.53, 0.37, -1.03], [0.22, -1.29, 0.61], [-0.85, 0.66, -2.44]]}, {"site": "O3", "mean": -1.76, "tensor": [[-1.96, -0.31, 0.93], [-0.4, -1.17, 0.47], [1.02, 0.43, -2.16]]}, {"site": "O4", "mean": -1.61, "tensor": [[-1.23, -0.17, -0.1], [-0.17, -1.36, -0.62], [-0.15, -0.72, -2.24]]}, {"site": "O5", "mean": -1.57, "tensor": [[-1.39, 0.45, 0.12], [0.6, -2.06, -0.23], [0.1, -0.25, -1.26]]}, {"site": "O6", "mean": -1.77, "tensor": [[-2.59, -1.1, 0], [-0.97, -1.78, 0.07], [0.08, 0.03, -0.93]]}, {"site": "O7", "mean": -1.75, "tensor": [[-3.07, -0.66, 0.13], [-0.55, -1.18, -0.14], [0.08, -0.11, -1.0]]}, {"site": "O8", "mean": -1.6, "tensor": [[-1.73, -0.65, 0.2], [-0.65, -1.82, 0.2], [0.12, 0.24, -1.25]]}, {"site": "O9", "mean": -1.62, "tensor": [[-1.13, 0.18, -0.08], [0.07, -2.49, 0.55], [0, 0.38, -1.24]]}, {"site": "O10", "mean": -1.68, "tensor": [[-1.6, 0.17, -0.8], [0, -1.13, 0.13], [-0.72, 0.27, -2.31]]}, {"site": "O11", "mean": -1.66, "tensor": [[-1.4, 0.15, 0.5], [0.31, -1.35, -0.52], [0.58, -0.64, -2.23]]}, {"site": "O12", "mean": -1.81, "tensor": [[-1.22, -0.57, 0.62], [-0.31, -1.89, 1.15], [0.51, 1.16, -2.31]]}], "infrared_active_frequencies_cm-1": [63, 67, 70, 70, 80, 84, 88, 94, 97, 108, 110, 115, 118, 123, 134, 134, 140, 141, 147, 150, 151, 157, 158, 164, 169, 169, 181, 187, 188, 196, 203, 210, 213, 223, 240, 263, 264, 265, 273, 304, 311, 315, 322, 323, 327, 335, 340, 365, 369, 385, 392, 397, 397, 427, 429, 448, 450, 467, 468, 482, 489, 493, 501, 524, 526, 529, 533, 534, 551, 560, 564, 586, 589, 663, 672, 711, 715, 738, 749, 776, 783, 894, 895, 1001, 1003, 1021, 1037, 1068, 1069, 1073, 1075, 1112, 1117, 1123, 1124, 1168, 1175, 1208, 1218, 1226, 1228, 1243, 1244, 1247, 1321], "permittivity_that_each_adds": [0.05, 0.03, 0.17, 0.04, 0.11, 0.02, 0.02, 0.02, 0.02, 0.02, 0.02, 0.01, 0.03, 0.05, 0.09, 0.11, 0.29, 0.0, 0.02, 0.19, 0.03, 0.04, 0.12, 0.47, 0.16, 0.0, 0.36, 0.0, 0.07, 0.15, 0.01, 0.03, 0.0, 0.13, 0.0, 0.0, 0.02, 0.0, 0.0, 0.03, 0.0, 0.0, 0.01, 0.01, 0.0, 0.0, 0.0, 0.0, 0.03, 0.0, 0.0, 0.02, 0.0, 0.0, 0.09, 0.01, 0.01, 0.0, 0.21, 0.04, 0.01, 0.03, 0.01, 0.03, 0.0, 0.01, 0.05, 0.05, 0.0, 0.0, 0.01, 0.01, 0.0, 0.0, 0.0, 0.0, 0.0, 0.02, 0.01, 0.01, 0.01, 0.0, 0.12, 0.05, 0.07, 0.08, 0.0, 0.01, 0.0, 0.03, 0.0, 0.0, 0.0, 0.0, 0.02, 0.0, 0.0, 0.0, 0.01, 0.06, 0.01, 0.0, 0.06, 0.04, 0.0], "other_optical_frequencies_cm-1": [], "highest_polar_longitudinal_frequency_cm-1": 1323}, "structure": {"cell": {"a": 7.335, "b": 8.585, "c": 8.104, "beta": 92.06}, "sites": [["K", "2a", 0.2298, 0.0104, 0.2798], ["La", "2a", 0.2661, 0.693, 0.758], ["P", "2a", 0.0674, 0.0705, 0.899], ["P", "2a", 0.1236, 0.4397, 0.3954], ["P", "2a", 0.3969, 0.2686, 0.8922], ["P", "2a", 0.4979, 0.0457, 0.6195], ["O", "2a", 0.0413, 0.2869, 0.3491], ["O", "2a", 0.0468, 0.5727, 0.2724], ["O", "2a", 0.0582, 0.6045, 0.9649], ["O", "2a", 0.1091, 0.4982, 0.5672], ["O", "2a", 0.1855, 0.9311, 0.9248], ["O", "2a", 0.1873, 0.2224, 0.8641], ["O", "2a", 0.3326, 0.4323, 0.3467], ["O", "2a", 0.3299, 0.9481, 0.6113], ["O", "2a", 0.4186, 0.4266, 0.8206], ["O", "2a", 0.4556, 0.2387, 0.0676], ["O", "2a", 0.4708, 0.6475, 0.5258], ["O", "2a", 0.491, 0.6456, 0.2144]], "relaxed_in": "r²SCAN", "starting_structure": "a calculated one from the Materials Project"}, "ground_state": {"method": "r²SCAN", "program": "dft", "energy_above_hull_meV_per_atom": 0, "magnetic_order": "none"}, "notes_on_the_results": {"notes": ["Of the 4.23 that the ions add to the mean permittivity, 0.47 comes from the vibration at 164 cm⁻¹ (kinetic energy 52% O, 31% La and 11% P) and 0.36 from that at 181 cm⁻¹ (57% O, 24% La and 16% P). The lowest vibration that adds 0.1 or more is at 70 cm⁻¹ (63% K, 20% O and 11% P), and adds 0.17. The polar vibrations' mean frequency, weighted by what each adds and taken over inverse squares, is 155 cm⁻¹. That leaves out those under 70 cm⁻¹, which together add only 0.08.", "The lowest optical vibration's kinetic energy is 51% O, 25% P, 14% K and 11% La, and the highest one's 55% O and 45% P."]}, "run_times": {"this_property": ["r²SCAN DFPT Γ-point phonons, permittivity and Born charges with their ground state (36 atoms, 3×3×3 k-mesh, further k-points of its own for the field's response): 1.8 min on 16 vCPUs (AMD EPYC)."]}}